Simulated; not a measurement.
{"material": "amorphous SiO₂/largely crystalline HfO₂ with an oxide layer of 50% La and 50% Y", "family": "dipole layers between amorphous silica and largely crystalline hafnia", "design": {"dopant": "Y", "codopant": "La", "share": 50}, "added_cations_1e14_per_cm2": {"La": 3.63, "Y": 3.63}, "method": "Learned potentials made this structure. NEP89 quenched the two films, and PET-MAD relaxed them, and then, with every mass set to 25 u, melted the middle of the stack at 5000 K, held it at 3200 K for 4.5 ps, cooled it to 1400 K in 9 ps and then to 100 K, and relaxed it. r²SCAN at 500 eV (PAW, Γ point, dipole correction) then relaxed it for up to 12 steps, towards 0.12 eV/Å. Atoms tagged 0 stayed where the potentials put them, and those tagged 2 moved as one body. The undoped stacks' and crystalline oxides' values were calculated beforehand in the DFT code, with the same PAW files. A threshold shift is the vacuum step of a blank, which is the same stack with a layer of HfO₂, less this stack's.", "check_against_measurements": "This method missed its check: for six elements, differences between mean shifts were 0.32 V off, where 0.25 was allowed and predicting no change gives 0.44. That supports a large change's direction, and not its size. The other quantities are unchecked. Measured with Y alone, in other stacks: −0.14 V for 0.1 nm of its oxide, and −0.22 V for 0.7 nm (Zheng et al., IEEE Transactions on Electron Devices, 2022).", "limits": "There is no silicon channel, gate metal or fixed charge, and the layer was put at the interface by hand. The potentials have no explicit long-range electrostatics. PET-MAD's energies favour large dipoles more than r²SCAN's do, so it probably exaggerates differences between layers. The slab's free faces can set its gap. The melt's height is fixed by an assumed volume for each oxide, which the added thickness mostly repeats.", "note": "This is one small glass. Its step scatters from glass to glass by 0.6 to 1.2 V, depending on the layer, so only the mean of many is a prediction. A state's shares are as the DFT code divides it among the atoms, and another division would give other shares.", "zero_of_the_shifts": "The blank only adds HfO₂ to HfO₂, which should shift nothing, yet its vacuum step lies 0.26 ± 0.05 V from that of the stack with no layer, for an unknown cause. So the zero of these shifts is unsure by about that much, and those from the blank were mostly more negative than the measured ones.", "threshold_shift_of_all_cells_V": {"mean": -0.47, "standard_error": 0.073, "cells": 127, "mean_from_the_stack_with_no_layer": -0.209}, "r2SCAN": {"vacuum_step_hafnia_less_silica_eV": -0.318, "slab_gap_eV": 3.232, "highest_filled_state_shares": {"Si": 0.0, "O": 0.95, "Hf": 0.05, "Y": 0.0, "La": 0.0}, "lowest_empty_state_shares": {"Si": 0.01, "O": 0.07, "Hf": 0.0, "Y": 0.03, "La": 0.89}, "threshold_shift_V": -1.461, "largest_force_left_eV_per_angstrom": 0.115, "dopants": {"La": {"effective_coordination_number": 4.42, "oxygen_bond_angstrom": 2.396, "share_of_its_oxygens_on_Si": 0.39, "share_of_its_oxygens_on_Hf": 0.56}, "Y": {"effective_coordination_number": 4.9, "oxygen_bond_angstrom": 2.233, "share_of_its_oxygens_on_Si": 0.56, "share_of_its_oxygens_on_Hf": 0.44}}, "Si_O_Si_bridges": 41, "oxygens_on_one_Si": 14, "O_O_bonds": 0}, "structure_from_the_learned_potentials": {"cell_angstrom": [10.5, 10.5, 29.0], "elements": "Si O O Si O O O O O O O O O O Si O O O O Si O Si O Si O O O Si O O Si O Si Si O O O O O Si O O Si Si Si Si Si O O O O O O Si Si O O O Si Si Si Si O O O O O O Si Si O O O O O Hf O O Hf Hf O O O Hf Hf O Hf O Hf O O Hf O O O O O O O O O O Hf Hf O Hf O Hf Hf Hf O O Hf O O O O O O O O Hf O O O O O O Hf O O Hf O Hf Hf O Hf O Hf Hf Hf O O O O Y La La O Y O O La Y O O O Y La O O O O O", "tags": "01100000110010110111111101010010011001101110101111100110110000110000011012222112121222122211122222122121112111112111221112112121122211112221212211111111111111111111", "positions_angstrom": [[5.218, 5.362, 7.799], [10.402, 6.724, 11.855], [9.113, 3.181, 9.035], [4.324, 3.213, 5.91], [1.137, 1.319, 5.725], [6.629, 0.207, 5.928], [0.399, 10.289, 7.88], [4.559, 6.758, 7.24], [0.755, 4.029, 12.445], [1.195, 4.163, 15.066], [2.836, 3.386, 5.268], [2.194, 7.564, 6.456], [2.228, 6.403, 11.096], [7.838, 1.337, 8.045], [10.341, 5.126, 11.641], [8.146, 5.6, 9.568], [4.456, 1.588, 6.038], [0.852, 8.251, 9.791], [3.648, 4.242, 10.947], [9.252, 0.071, 10.786], [5.502, 5.53, 9.36], [4.165, 10.093, 9.223], [3.431, 0.948, 9.851], [7.426, 9.912, 13.134], [0.028, 6.51, 5.307], [9.128, 9.488, 9.57], [10.154, 7.907, 7.461], [7.557, 4.807, 12.995], [5.563, 3.87, 5.034], [4.366, 4.037, 7.332], [6.262, 2.03, 13.797], [4.326, 9.26, 6.087], [7.028, 4.199, 5.735], [9.339, 4.783, 8.9], [6.801, 7.538, 10.47], [3.38, 8.829, 8.452], [7.637, 2.713, 5.944], [4.969, 9.475, 10.505], [6.302, 8.782, 12.706], [1.472, 2.885, 6.004], [5.383, 4.665, 18.334], [10.366, 6.451, 16.252], [0.674, 3.137, 13.887], [0.607, 7.782, 6.137], [3.556, 5.71, 11.741], [0.201, 0.11, 6.258], [1.176, 7.628, 11.286], [6.525, 5.202, 11.76], [0.212, 0.748, 10.96], [8.823, 9.855, 12.211], [4.566, 7.037, 11.595], [1.792, 2.91, 7.596], [9.182, 0.542, 5.947], [6.756, 5.926, 10.308], [7.81, 2.218, 9.358], [9.522, 5.233, 7.357], [6.452, 2.933, 9.74], [8.901, 4.636, 12.126], [10.381, 8.952, 8.693], [7.81, 1.194, 6.443], [5.103, 0.162, 6.48], [3.623, 8.076, 7.026], [0.101, 4.852, 9.997], [8.183, 1.245, 10.578], [5.194, 0.178, 8.087], [0.514, 9.245, 5.423], [6.644, 5.122, 7.03], [0.252, 3.848, 5.531], [9.777, 5.136, 5.77], [5.606, 8.224, 11.329], [6.327, 1.498, 15.311], [8.309, 4.967, 5.048], [7.264, 1.878, 20.038], [5.43, 8.463, 22.142], [5.431, 5.744, 21.957], [1.933, 6.999, 23.539], [1.932, 5.745, 21.957], [5.458, 9.989, 18.301], [9.065, 5.842, 19.906], [5.428, 1.743, 23.531], [7.101, 9.819, 20.268], [3.678, 0.45, 23.895], [3.741, 9.797, 20.286], [7.179, 9.581, 22.428], [0.18, 4.336, 22.445], [1.927, 3.218, 22.149], [1.83, 5.903, 19.829], [7.176, 2.89, 23.965], [8.926, 1.743, 23.533], [8.929, 3.222, 22.152], [3.515, 1.818, 19.659], [1.664, 5.577, 16.589], [5.547, 2.112, 18.179], [7.179, 8.145, 23.961], [1.923, 0.495, 21.944], [8.934, 5.75, 21.963], [8.926, 0.496, 21.944], [1.932, 8.465, 22.141], [8.552, 1.944, 17.858], [0.177, 2.89, 23.966], [5.428, 0.492, 21.943], [5.314, 7.397, 18.213], [3.679, 4.333, 22.438], [1.767, 0.603, 19.857], [7.343, 7.105, 19.812], [5.393, 5.978, 19.836], [3.681, 8.147, 23.96], [8.986, 0.773, 19.659], [7.259, 3.439, 18.374], [8.408, 5.728, 16.248], [2.139, 9.998, 18.187], [7.234, 4.143, 16.444], [5.43, 6.997, 23.54], [2.195, 7.212, 17.76], [3.551, 7.096, 19.985], [3.496, 2.55, 16.573], [7.176, 0.449, 23.9], [3.683, 5.702, 23.912], [0.141, 9.835, 20.273], [0.115, 7.034, 19.418], [4.146, 8.98, 16.325], [3.68, 9.582, 22.424], [7.178, 4.59, 20.25], [7.886, 9.859, 14.641], [7.18, 5.702, 23.918], [1.927, 2.103, 13.664], [8.93, 8.468, 22.15], [0.042, 10.2, 15.696], [7.059, 8.604, 18.558], [5.43, 3.217, 22.146], [0.188, 5.703, 23.921], [1.926, 1.743, 23.532], [8.816, 4.96, 18.16], [5.524, 0.819, 19.882], [3.809, 3.387, 18.438], [1.99, 4.535, 18.243], [0.181, 9.584, 22.426], [0.175, 0.448, 23.901], [8.932, 7.0, 23.546], [3.641, 8.609, 18.561], [7.179, 4.336, 22.443], [0.206, 4.68, 20.403], [3.677, 2.891, 23.961], [0.184, 8.146, 23.959], [4.777, 2.425, 13.271], [4.831, 2.495, 11.009], [1.412, 2.404, 9.681], [5.166, 7.116, 15.79], [6.694, 0.84, 12.764], [3.428, 3.654, 14.593], [3.686, 4.579, 20.275], [3.538, 5.502, 15.957], [0.224, 8.694, 17.531], [8.772, 0.991, 15.917], [9.888, 2.233, 14.263], [0.234, 1.749, 19.489], [7.163, 3.332, 13.515], [4.712, 0.722, 16.579], [0.651, 10.485, 13.535], [7.514, 7.384, 16.83], [1.526, 8.764, 12.341], [8.668, 9.817, 18.101], [7.691, 5.814, 14.241], [3.612, 5.385, 13.3]]}, "structure_after_r2SCAN": {"cell_angstrom": [10.5, 10.5, 29.0], "elements": "Si O O Si O O O O O O O O O O Si O O O O Si O Si O Si O O O Si O O Si O Si Si O O O O O Si O O Si Si Si Si Si O O O O O O Si Si O O O Si Si Si Si O O O O O O Si Si O O O O O Hf O O Hf Hf O O O Hf Hf O Hf O Hf O O Hf O O O O O O O O O O Hf Hf O Hf O Hf Hf Hf O O Hf O O O O O O O O Hf O O O O O O Hf O O Hf O Hf Hf O Hf O Hf Hf Hf O O O O Y La La O Y O O La Y O O O Y La O O O O O", "tags": "01100000110010110111111101010010011001101110101111100110110000110000011012222112121222122211122222122121112111112111221112112121122211112221212211111111111111111111", "positions_angstrom": [[5.218, 5.362, 7.799], [10.428, 6.723, 11.827], [9.123, 3.201, 9.042], [4.324, 3.213, 5.91], [1.137, 1.319, 5.725], [6.629, 0.207, 5.928], [0.399, 10.289, 7.88], [4.559, 6.758, 7.24], [0.755, 3.954, 12.187], [1.148, 4.166, 14.759], [2.836, 3.386, 5.268], [2.194, 7.564, 6.456], [2.203, 6.319, 10.981], [7.838, 1.337, 8.045], [10.347, 5.144, 11.529], [8.126, 5.644, 9.494], [4.456, 1.588, 6.038], [0.858, 8.26, 9.777], [3.638, 4.212, 10.841], [9.221, 0.033, 10.753], [5.48, 5.533, 9.342], [4.126, 10.116, 9.192], [3.354, 0.954, 9.774], [7.364, 9.842, 13.051], [0.028, 6.51, 5.307], [9.09, 9.464, 9.524], [10.154, 7.907, 7.461], [7.538, 4.808, 12.819], [5.563, 3.87, 5.034], [4.366, 4.037, 7.332], [6.254, 2.012, 13.61], [4.326, 9.26, 6.087], [7.028, 4.199, 5.735], [9.321, 4.806, 8.878], [6.77, 7.625, 10.305], [3.38, 8.829, 8.452], [7.637, 2.713, 5.944], [4.95, 9.575, 10.487], [6.244, 8.71, 12.615], [1.472, 2.885, 6.004], [5.264, 4.684, 17.98], [10.289, 6.473, 15.938], [0.646, 3.08, 13.643], [0.607, 7.782, 6.137], [3.591, 5.71, 11.579], [0.201, 0.11, 6.258], [1.218, 7.586, 11.234], [6.512, 5.289, 11.644], [0.205, 0.659, 10.907], [8.773, 9.786, 12.147], [4.511, 7.078, 11.338], [1.792, 2.91, 7.596], [9.182, 0.542, 5.947], [6.749, 6.01, 10.216], [7.825, 2.232, 9.348], [9.522, 5.233, 7.357], [6.464, 2.953, 9.684], [8.908, 4.633, 11.992], [10.381, 8.952, 8.693], [7.81, 1.194, 6.443], [5.103, 0.162, 6.48], [3.623, 8.076, 7.026], [0.105, 4.939, 9.89], [8.204, 1.257, 10.557], [5.194, 0.178, 8.087], [0.514, 9.245, 5.423], [6.644, 5.122, 7.03], [0.252, 3.848, 5.531], [9.777, 5.136, 5.77], [5.572, 8.257, 11.2], [6.34, 1.525, 15.127], [8.309, 4.967, 5.048], [7.148, 1.889, 19.701], [5.316, 8.46, 21.769], [5.317, 5.741, 21.584], [1.82, 6.996, 23.166], [1.818, 5.742, 21.584], [5.342, 10.001, 17.944], [8.965, 5.85, 19.557], [5.314, 1.74, 23.158], [6.993, 9.826, 19.9], [3.564, 0.447, 23.522], [3.626, 9.791, 19.919], [7.065, 9.578, 22.054], [0.066, 4.333, 22.072], [1.814, 3.215, 21.776], [1.729, 5.886, 19.485], [7.063, 2.888, 23.592], [8.813, 1.74, 23.16], [8.816, 3.219, 21.779], [3.405, 1.819, 19.301], [1.589, 5.608, 16.27], [5.436, 2.134, 17.846], [7.065, 8.142, 23.588], [1.81, 0.492, 21.571], [8.82, 5.746, 21.59], [8.813, 0.493, 21.571], [1.818, 8.462, 21.768], [8.48, 1.997, 17.56], [0.064, 2.887, 23.593], [5.314, 0.489, 21.57], [5.221, 7.422, 17.874], [3.566, 4.33, 22.064], [1.672, 0.608, 19.49], [7.26, 7.126, 19.436], [5.296, 5.993, 19.468], [3.568, 8.144, 23.587], [8.884, 0.798, 19.324], [7.144, 3.457, 18.028], [8.349, 5.755, 15.979], [2.061, 10.014, 17.806], [7.116, 4.189, 16.116], [5.317, 6.994, 23.167], [2.104, 7.232, 17.405], [3.446, 7.097, 19.623], [3.398, 2.525, 16.231], [7.063, 0.446, 23.527], [3.569, 5.699, 23.539], [0.034, 9.827, 19.864], [0.021, 7.03, 19.081], [4.093, 8.999, 15.907], [3.567, 9.579, 22.05], [7.066, 4.606, 19.881], [7.733, 9.765, 14.571], [7.067, 5.699, 23.544], [1.926, 2.086, 13.399], [8.817, 8.465, 21.776], [-0.009, 10.185, 15.437], [6.948, 8.63, 18.194], [5.316, 3.214, 21.773], [0.074, 5.7, 23.548], [1.813, 1.74, 23.159], [8.743, 4.933, 17.829], [5.42, 0.832, 19.529], [3.705, 3.396, 18.092], [1.879, 4.532, 17.889], [0.068, 9.58, 22.052], [0.061, 0.446, 23.528], [8.819, 6.997, 23.173], [3.544, 8.608, 18.203], [7.066, 4.333, 22.07], [0.099, 4.68, 20.035], [3.564, 2.888, 23.588], [0.071, 8.143, 23.586], [4.751, 2.362, 13.098], [4.802, 2.458, 10.868], [1.346, 2.427, 9.702], [5.102, 7.101, 15.368], [6.669, 0.775, 12.63], [3.394, 3.664, 14.344], [3.57, 4.577, 19.908], [3.47, 5.48, 15.686], [0.121, 8.691, 17.271], [8.706, 0.934, 15.712], [9.875, 2.177, 14.016], [0.141, 1.761, 19.161], [7.122, 3.316, 13.252], [4.622, 0.703, 16.235], [0.772, 10.449, 13.396], [7.441, 7.395, 16.519], [1.682, 8.669, 12.291], [8.549, 9.877, 17.724], [7.63, 5.856, 14.014], [3.782, 5.464, 13.142]]}, "run_times": ["melt and quench of 2 cells with the learned potential PET-MAD, 64 runs (164 atoms): 2,555 to 6,030 s each on 4 vCPUs (AMD EPYC, Intel Xeon).", "r²SCAN relaxation, 128 runs (164 atoms): 91 to 1,056 s each on 16 vCPUs (AMD EPYC, Intel Xeon).", "HSE06 single point, 4 runs (164 atoms): 394 to 1,043 s each on 16 vCPUs (AMD EPYC, Intel Xeon)."]}